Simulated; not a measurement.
{"formula": "SrPt2Sn2", "space_group": "C2/m", "property": "plasma frequency and Fermi velocity", "method": {"name": "r²SCAN", "program": "The DFT code and BoltzTraP2 26.3.1", "known_error": "In our tests on 28 metals, its plasma frequencies missed the measured ones by 13% in the median and were mostly too high, most of all in the magnets Fe and FeSn, at 1.7 and 2.6 times the measured."}, "notes": ["BoltzTraP2 interpolated the bands from 501 irreducible k-points. The sums over the Fermi surface are at 300 K, without spin–orbit coupling. The plasma frequency is Drude's, unscreened. All electrons are taken to have one mean free path λ, which isn't calculated. Correlations that make electrons heavier are left out."], "caution": "The crystal's structure or ground state is in some doubt; see the notes after the results.", "values": {"plasma_frequency_eV": 4.47, "rms_fermi_velocity_1e5_m_per_s": 7.54, "resistivity_times_mean_free_path_1e-16_ohm_m2": 19.5, "lowest_plasma_frequency_eV": 4.24, "highest_plasma_frequency_eV": 4.73, "resistivity_times_mean_free_path_along_best_axis_1e-16_ohm_m2": 18.5, "resistivity_times_mean_free_path_along_worst_axis_1e-16_ohm_m2": 20.9}, "structure": {"cell": {"a": 6.487, "b": 7.092, "c": 5.894, "beta": 117.66}, "sites": [["Sr", "2a", 0, 0, 0], ["Pt", "4h", 0, 0.1997, 0.5], ["Sn", "4i", 0.3935, 0, 0.7071]], "relaxed_in": "r²SCAN", "starting_structure": "a calculated one from the Alexandria database"}, "ground_state": {"method": "r²SCAN", "program": "dft", "energy_above_hull_meV_per_atom": 62, "magnetic_order": "none"}, "notes_on_the_results": {"notes": ["The plasma frequency is 4.73 eV at 14° from the normal to the ab plane, 4.43 along b and 4.24 at 14° from a, with a root mean square of 4.47. On their own k-mesh, these sums have 0.32 states per eV and atom at the Fermi level.", "The resistivity times λ is 18.5 × 10⁻¹⁶ Ω m² along b, 19.3 at 16° from the normal to the ab plane and 20.9 at 16° from a, with a harmonic mean of 19.5.", "The remaining notes are on the crystal's structure and ground state.", "The crystal lies 62 meV per atom above another structure of this formula, one from OQMD in space group P2_1/m."]}, "run_times": {"this_property": ["r²SCAN single point with band energies (5 atoms, 360 k-points, bands at 201 k-points): 18 s on 4 vCPUs (AMD EPYC).", "r²SCAN single point with band energies, 2 runs (5 atoms, 360 k-points): 18 s (bands at 501 k-points) and 22 s (bands at 320 k-points) on 16 vCPUs (Intel Xeon).", "BoltzTraP2, band interpolation and Boltzmann transport, 2 runs (5 atoms, 4 bands): 7 s (201 irreducible k-points) and 8 s (501 irreducible k-points) on 4 vCPUs (Intel Xeon).", "Together these used 13 vCPU-minutes."]}}